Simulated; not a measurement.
{"formula": "CrMnIrGe", "space_group": "F-43m", "property": "optical response and colour of a metal", "method": {"name": "r²SCAN", "program": "dft", "known_error": "In our tests on 21 metals, its reflectance near 633 nm missed the measured one by 4 percentage points in the median, but by 19 to 28 in copper, TiN and AuAl₂, and in an earlier test by 38 in VN."}, "notes": ["The spectrum is that of independent particles, without local fields or spin–orbit coupling. The free electrons' damping isn't calculated, but taken as 0.1 eV. The transitions between bands are smeared by 0.1 eV, and their lifetimes, which would smooth peaks and dips, are left out.", "A reflectance is a flat surface's at normal incidence, and the colour is that of its mirror reflection in daylight. They and ε are means over polarisations. The film is free-standing and has that mean ε, and the sunlight is AM1.5G. The sphere is far smaller than the wavelength, and a value for a range is a mean over photon energy. The dip is the lowest clear local minimum from 390 to 750 nm, and its place is only rough.", "These are the figures of the magnetic order that is given, and can change much with that order. The plasma energy and colour can be far off if the moments are false.", "The lowest plasmon is taken as the first energy at which ε₁ rises through zero with an ε₂ under 2, or under 5 if that zero is sharp. The strongest peak of energy loss can lie far higher. Over 8 eV ε₁ often grazes zero, so the plasmon can be many eV wide, and another zero could have counted. Its energy hasn't been tested against measurement.", "The remaining notes are on the crystal's structure and ground state.", "r²SCAN puts the magnetic metals Cr, Fe and Co too low in energy beside many of their compounds, so one that has been made can seem unstable, most of all where that element is among its competing phases.", "r²SCAN can give a metal moments that are too large, or that the real one lacks, and can choose the wrong order."], "structure": {"cell": {"a": 6.027}, "sites": [["Cr", "4a", 0, 0, 0], ["Mn", "4c", 0.25, 0.25, 0.25], ["Ir", "4b", 0.5, 0.5, 0.5], ["Ge", "4d", 0.75, 0.75, 0.75]], "relaxed_in": "r²SCAN", "starting_structure": "a calculated one from the Open Quantum Materials Database"}, "values": {"unscreened_plasma_energy_of_free_electrons_eV": 2.51, "lowest_plasmon_eV": 19.87, "interband_onset_eV": null, "reflectance_percent": {"450 nm": 47, "550 nm": 46, "633 nm": 47, "650 nm": 48}, "permittivity_at_633_nm": {"ε1": 12, "ε2": 19}, "dip_in_reflectance": {"wavelength_nm": 420, "reflectance_percent": 45}, "interband_ε2": {"0.5 eV": 23, "0.75 eV": 17, "1 eV": 16, "1.25 eV": 17, "1.5 eV": 17, "2 eV": 18, "3 eV": 17, "5 eV": 13}, "colour_CIELAB": {"L*": 74, "a*": 0, "b*": 0, "C*": 0}, "sunlight_absorbed_by_an_opaque_piece_percent": 52, "daylight_through_a_10_nm_film_percent": 24, "absorption_of_a_small_sphere_in_water_um2_per_um3": {"400 to 700 nm": 8.7, "700 to 1350 nm": 3.4}, "mean_interband_ε2_from_800_to_2500_nm": 17}, "ground_state": {"method": "r²SCAN", "program": "dft", "energy_above_hull_meV_per_atom": 40, "magnetic_order": "ferrimagnetic"}, "notes_on_the_results": {"notes": ["The mean ε₁ first rises through zero at 0.45 eV, but with an ε₂ of 31 that is too damped to count as a plasmon. The lowest zero that is sharp, or has little loss, is the plasmon at 19.87 eV.", "Up to 8 eV, the mean ε₂ of the transitions between bands has local peaks of 21 at 1.8 eV and 23 at 3.4 eV. It is already over 1 at 0.3 eV, the lowest energy that is looked at, so no onset is given. A clear window, in which it stays under 1 just above the plasmon, is looked for only where the plasmon lies under 5 eV.", "The absorption of a small sphere of it in water has no strong, clear peak between 0.5 and 5 eV, but rises to 42 μm² per μm³ by 5 eV. The sphere's plasmon needs ε₁ near −3.5 and a small ε₂.", "The remaining notes are on the crystal's structure and ground state.", "Spin–orbit coupling takes the ground state's density of states at the Fermi level from 0.53 to 0.41 per eV per atom."]}, "run_times": {"this_property": ["r²SCAN single point with independent-particle optics (4 atoms, 16×16×16 k-mesh, 64 bands, k·p interpolation between the k-points, spin-polarised): 1.7 min on 4 vCPUs (AMD EPYC)."]}}